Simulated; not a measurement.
{"formula": "Na3Er2PuS6", "space_group": "C2/m", "property": "effective masses", "method": {"name": "r²SCAN without spin–orbit coupling or phonons, as the bare bands' conductivity masses, averaged over each edge's carriers at 300 K", "program": "Our DFT code and BoltzTraP2 26.3.1"}, "notes": ["A carrier's mass is the harmonic mean over directions.", "The distance to the next band is the least at one k-point, among the states within 0.1 eV of the edge.", "The masses are averaged over magnetic domains.", "Real 4f levels, which are left out, can lie within the gap, and then take the place of a band edge.", "The moments are held in their order, which a real crystal may have lost at 300 K. Another order, even of nearly the same energy, can halve or double a heavy mass.", "Values are capped at 50 mₑ. A heavier mass is only rough, and the interpolation's noise can make it far too light.", "In reality an actinide's 5f bands are much changed by spin–orbit coupling and by correlation, which are left out, so the figures for any edge that is made of them are only a rough guide.", "The remaining notes are on the crystal's structure and ground state.", "Er is calculated as trivalent, with its 4f electrons held in the core, so their moment and levels are left out. Its PAW file is pslibrary's, regenerated with an added f projector that was set by agreement with VASP.", "A partly filled 5f shell has several states in r²SCAN, and a calculation can end in one that is up to 0.1 eV per atom above the lowest, with another gap and another ranking of the magnetic orders.", "r²SCAN puts the filled 5f levels of plutonium too high and the empty ones too low, so the real gap may be much wider than r²SCAN's.", "With spin–orbit coupling a gap in r²SCAN is usually too narrow, so it needn't be nearer the real one than the gap without.", "The ground state's values with spin–orbit coupling are our DFT code's without it, plus the changes that VASP finds in r²SCAN, since our DFT code can't add it with our PAW files that hold 4f electrons in the core.", "r²SCAN can choose the wrong magnetic order, or give one to a crystal that really has none."], "caution": "Some of these results are doubtful; see the notes after them.", "structure": {"cell": {"a": 6.915, "b": 11.937, "c": 6.992, "beta": 109.24}, "sites": [["Na", "2a", 0, 0, 0], ["Na", "4g", 0, 0.3336, 0], ["Er", "4h", 0, 0.1667, 0.5], ["Pu", "2d", 0, 0.5, 0.5], ["S", "4i", 0.2343, 0, 0.7284], ["S", "8j", 0.2467, 0.3295, 0.7273]], "relaxed_in": "r²SCAN", "starting_structure": "a calculated one from the Alexandria database"}, "values": {"electron_mass_mₑ": "over 50", "electron_masses_by_direction_mₑ": {"at 13° from a": 37, "along b": 49, "at 13° from the normal to the ab plane": "over 50"}, "electron_density_of_states_mass_mₑ": 18, "effective_density_of_conduction_states_at_300_K_per_cm3": 1.9e+21, "distance_to_the_next_conduction_band_of_its_spin_eV": 0.06, "hole_mass_mₑ": "over 50", "hole_masses_by_direction_mₑ": {"along b": "over 50", "at 19° from a": "over 50", "at 19° from the normal to the ab plane": "over 50"}, "hole_density_of_states_mass_mₑ": 22, "effective_density_of_valence_states_at_300_K_per_cm3": 2.7e+21, "distance_to_the_next_valence_band_of_its_spin_eV": 0.13}, "ground_state": {"method": "r²SCAN", "program": "our DFT code", "energy_above_hull_meV_per_atom": 3, "magnetic_order_without_4f_moments": "antiferromagnetic", "kind_of_order_is_decided_in_this_method": false}, "notes_on_the_results": {"notes": ["Electrons: 36.8 mₑ at 13° from a, 49.3 along b and 160 at 13° from the normal to the ab plane, with a harmonic mean of 56. Their density-of-states mass, with all bands and valleys, is 17.8 mₑ. At the edge's own wavevector, the next band of its spin lies 0.10 eV higher. Among the states within 0.1 eV of the edge, that vertical distance falls to about 0.06 eV.", "Holes: 290 mₑ along b, 350 at 19° from a and 680 at 19° from the normal to the ab plane, with a harmonic mean of 390. Their density-of-states mass, with all bands and valleys, is 22.5 mₑ. At the edge's own wavevector, the next band of its spin lies 0.18 eV lower. Among the states within 0.1 eV of the edge, that vertical distance falls to about 0.13 eV.", "The gap of these bands, 1.01 eV, is well under HSE06's, 2.72, so their edges may be other states than the real ones, or have other shapes.", "The magnetic cell is twice as large as the crystal's primitive cell. That folds the bands, so the next band can be the same one, brought from another wavevector.", "The remaining notes are on the crystal's structure and ground state.", "The ground state's moments on plutonium are the spins alone, without the orbital moments that spin–orbit coupling brings. The real moments on plutonium, and their order, may be quite different, or they may vanish.", "The magnetic order is undecided, since the lowest states are too close to rank with confidence.", "The ground state's band edges weren't searched for again with spin–orbit coupling, so its gap with that may be too wide."], "on_the_method": {"known_error": "We have no test on magnets or on bands as narrow as its electrons' and holes', whose masses depend strongly on the functional, and whose real carriers often hop as small polarons."}}, "run_times": {"this_property": ["Our DFT code, r²SCAN single point with band energies, 5 runs (24 atoms, 90 k-points, spin-polarised): from 4.2 min (bands at 1 k-point) to 18 min (bands at 320 k-points) on 16 vCPUs (Intel Xeon), summing to 43 min.", "BoltzTraP2, band interpolation and Boltzmann transport (24 atoms, 14 bands, 108 irreducible k-points): 3 s on 4 vCPUs (AMD EPYC).", "Together these used 12 vCPU-hours."]}}